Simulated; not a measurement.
{"title": "Selective deposition: H₂ [hydrogen] on what RuCp₂ [bis(cyclopentadienyl)ruthenium] leaves on amorphous MoO₃ with 4.1 OH per nm² (a model of molybdenum's native oxide)", "notation": "A star marks what is bound to the surface. Cp is cyclopentadienyl. Where an atom is called the face's, it may be the fragment's.", "series": [{"series": "Selective deposition: H₂ [hydrogen] on what RuCp₂ [bis(cyclopentadienyl)ruthenium] leaves on each surface", "what_changes": "the surface"}, {"series": "Selective deposition: H₂ [hydrogen] on what each precursor leaves on amorphous MoO₃ with 4.1 OH per nm² (a model of molybdenum's native oxide)", "what_changes": "the precursor"}, {"series": "Selective deposition: each co-reactant on what RuCp₂ [bis(cyclopentadienyl)ruthenium] leaves on amorphous MoO₃ with 4.1 OH per nm² (a model of molybdenum's native oxide)", "what_changes": "the co-reactant"}], "method": {"slab": "The slab is a free film of fixed area, which a learned potential quenched from the melt, gave three split water molecules on top, and annealed. r²SCAN+rVV10 then relaxed it, and found no lower form in three anneals of 2 ps from 600 K. Its lower part is held, and its back is bare. It carries the product of the fastest first reaction that was found, RuCp₂ → C₁₀H₉Ru* + H*, by C–H scission, and then H₂O leaves to the gas, taking the face's OH with it. For this record DFT relaxed all but the 43 held atoms of the slab's 123 (Mo₂₄RuC₁₀H₁₄O₇₄), in a periodic cell of 13.00 by 13.00 Å at 120° (1.46 nm²) that is 30 Å high.", "dft": "Plane-wave PAW DFT, with a cutoff of 540 eV (around which the plane waves fade out), the Γ point alone, Gaussian smearing of 0.01 eV and a dipole correction. Each gas is one molecule in a box, at the same cutoff. Structures were converged on r²SCAN+rVV10's own forces, to 0.03 eV/Å unless a doubt says otherwise, by our optimiser, in which a learned potential only chooses the next point. Each energy is then a single point with a search for lower electronic states, magnetic ones included. The values in HSE06-D3(BJ), optB88-vdW and rev-vdW-DF2 are such single points on r²SCAN+rVV10's structures, and not those methods' own minima or saddles. ωB97M-V was run only where r²SCAN+rVV10 gives the slab a gap of over 1.2 eV in all the states concerned.", "search_for_poses": "The bound state is the lowest unreacted one that the searches for reactions met, so only places near the reacting sites were tried.", "search_for_reactions": "The sorts of reaction were chosen by rule, from the molecule's groups and the face's sites. Each was searched with the potential PET-MAD (PET-MAD-S 1.6, learned from r²SCAN without spin), with D3(BJ) added, from many docked starts at a few sites of each kind, by climbing from half-made bonds and by driving them. A second search with a learned potential proposed further paths. DFT followed the likeliest paths of the likeliest sorts, going by their tops and by how firmly their products are held. A product is its own path's, and a lower one may lie at another site. A saddle has a negative curvature in DFT, and was followed down on both sides. No barrier was searched for between the gas, the bound state and a path's own start. A lower path, or another reaction altogether, may exist.", "states": "All of these are r²SCAN+rVV10's, unless a key names another method. An atom's number is its place in the cell, and a bonded neighbour is any atom within about 1.3 times the sum of the covalent radii, which at a saddle can be a mere contact. Energies count from the surface before the step, with any arriving gas far away. An imaginary wavenumber is from DFT's curvature along a direction that the optimiser's model gave, so its size is a lower limit. Atoms' moments are Hirshfeld's. A slab's gap and edges are those of the whole thin slab at its k-points, surface states and underside included, so they aren't the material's own. Where a molecule has no bound empty level, its LUMO is a state of its box. The dipole is the whole cell's, and is positive where its positive end is on top. Lists of vibrations hold the other atoms still, and so can give a smaller imaginary one. Positions are those of the molecule and the atoms that hold it, with the vacuum along +z."}, "known_errors": ["This method's transition states missed our check against measurements: r²SCAN+rVV10 put 18 of 19, mostly of small molecules on silicon and metals, lower against the gas than experiments do, and was off by 0.38 eV on average (76% of their mean size, or 3.7 decades in a rate at 250 °C), and rev-vdW-DF2 by 0.30 eV (59%). A second check judged r²SCAN+rVV10's mean errors by pass marks that we fixed beforehand. Its measurements are mostly of small molecules, and its desorptions mostly of weakly bound ones, near 200 K. The 55 free-energy barriers to desorption from metals were 22% off, mostly too high, which passes, but is no better than guessing one value for all (rev-vdW-DF2 was 30% off, mostly too low, and misses). Without Au and Ag r²SCAN+rVV10's error is 32%, which would miss. The 31 on bare oxides and graphite were 18% off, which passes (rev-vdW-DF2 was 29% off, and misses). The 20 prefactors of desorption were 1.5 decades off, mostly too high, which only just passes, but is no better than guessing one value for all. The 16 free-energy barriers to a first reaction on metals were 26% off, mostly too low, which misses (rev-vdW-DF2 was 26% off, mostly too low, and misses). The 14 free-energy barriers to a layer's decomposition on metals were 51% off, mostly too high, which misses, and is no better than guessing one value for all (rev-vdW-DF2 was 50% off, and misses). The worst was four times too high, in a perfect layer that left its fragments no free site, and 3 more layers gave no value. The 10 chances that a precursor reacts at a collision were 4.2 decades off, too high in 8, which misses, and is no better than guessing one value for all (rev-vdW-DF2 was 4.0 decades off, too high in 8, and misses). About half of those references are our estimates from the dose that saturates a face, whereas the calculation is for its best site. The 12 chances that H₂ or CH₄ reacts at a collision with a metal were 1.6 decades off, too high in 12, which passes (rev-vdW-DF2 was 1.0 decades off, too high in 10, and passes). The 43 full layers' densities were 27% off, which misses. On metals the outcome was right for 42 of 43 molecules that react on heating, and 18 of 27 that leave whole, which misses. Another 5 of its slowest cases hadn't ended. No rate was checked for a precursor of Mo, Ru or Hf, on a native oxide, or for any precursor on a layer.", "In r²SCAN+rVV10, 39 bound states moved by 0.02 eV on average (1% of the binding), and by 0.2 eV at most. The tops of 34 fastest reactions moved by 0.11 eV (11% of the barrier): four were lower by 0.1 to 0.5 eV, and three were higher, the worst by 0.8 and 1.2 eV. Once a slower reaction's top fell by 0.5 eV, which made it the fastest. Both searches share their potentials and their rules for sites, so they can miss the same path.", "Outside the rates, energies are electronic ones, extrapolated to no smearing, with no zero-point, thermal or entropy terms and no spin–orbit coupling. They hold for this slab and coverage, and the slab's size wasn't varied for this case.", "The face is one ideal slab, without steps, defects or impurities other than any that its description names, and it carries one such molecule in each cell.", "These are calculated steps on ideal slabs, and no forecast of whether or where a film grows, even where the methods agree. A rule that we built on such steps called 22 of 50 published cases of selective deposition rightly (44%), where always saying “no selectivity” gets 25."], "doubts": ["This is one patch of 1.5 nm² of one glass, whose sites differ from each other and from other patches'. It has a hollow about 5 Å deep. All of its Mo is Mo(VI), where a real native oxide has lower oxides and the metal beneath it, which can take or give electrons.", "The fragment is taken as given. By r²SCAN+rVV10 at 250 °C and 10 Pa it forms at 10^-4.3 s⁻¹ for each site. That first reaction has doubts of its own.", "Some of these results are doubtful; see the notes after them."], "reactions": [{"sort": "transfer of its hydrogen to the fragment's C₅H₅", "equation": "Ru(C₅H₅)(C₅H₄)* + H₂ → RuH(C₅H₄)* + CpH", "reacting_bonds": {"where_the_path's_search_began": "at the grafted Ru, with the molecule's hydrogen going straight to the C₅H₅", "bonds_to_form": ["H125–C115", "Ru104–H124"], "bonds_to_break": ["H124–H125"], "bonds_free_to_break_or_stay": ["Ru104–C114", "Ru104–C115", "Ru104–C116", "Ru104–C117", "Ru104–C118"]}, "outcome": "One saddle was found on the path. The product has a lower form, which DFT relaxed from another start, and the way to it wasn't calculated. DFT relaxed another start at this site to a minimum with the by-product still adsorbed, and that gives the products on the surface. No way to it was joined.", "doubts": ["Some of these results are doubtful; see the notes after them."], "reference": "Its energies count from another form of the surface, 0.28 eV below the prepared one in r²SCAN+rVV10.", "values": [{"quantity": "energy of the highest saddle, from the reactants apart", "eV": {"HSE06-D3(BJ)": 1.1, "optB88-vdW": 0.77, "rev-vdW-DF2": 0.83}}, {"quantity": "largest rise to a saddle on the path itself, between the two states that give it in r²SCAN+rVV10", "definition": "The energy of the saddle less that of the path's start. That minimum lies above the reactants apart, so the rise from the gas is larger.", "eV": {"r²SCAN+rVV10": 0.8, "HSE06-D3(BJ)": 1.0, "optB88-vdW": 0.72, "rev-vdW-DF2": 0.76}, "agreement": "The slab's 4 methods with dispersion span 0.28 eV, or 35% of r²SCAN+rVV10's value."}, {"quantity": "reaction energy with all the products on the surface, from the reactants apart", "eV": {"r²SCAN+rVV10": 0.52, "HSE06-D3(BJ)": 0.68, "optB88-vdW": 0.78, "rev-vdW-DF2": 0.86}, "agreement": "The slab's 4 methods with dispersion agree on the sign, and span 0.34 eV, or 65% of r²SCAN+rVV10's value."}, {"quantity": "reaction energy with the by-product in the gas, from the reactants apart", "eV": {"r²SCAN+rVV10": 2.17, "HSE06-D3(BJ)": 2.43, "optB88-vdW": 2.04, "rev-vdW-DF2": 2.03}, "agreement": "The slab's 4 methods with dispersion agree on the sign, and span 0.40 eV, or 18% of r²SCAN+rVV10's value."}, {"quantity": "the same, with the product in its settled form", "eV": {"r²SCAN+rVV10": 1.28, "HSE06-D3(BJ)": 1.38, "optB88-vdW": 1.54, "rev-vdW-DF2": 1.55}, "agreement": "The slab's 4 methods with dispersion agree on the sign, and span 0.27 eV, or 21% of r²SCAN+rVV10's value."}, {"quantity": "desorption energy of the by-product, which includes the surface's relaxation afterwards, with no barrier searched for", "eV": {"r²SCAN+rVV10": 1.65, "HSE06-D3(BJ)": 1.75, "optB88-vdW": 1.25, "rev-vdW-DF2": 1.17}, "agreement": "The slab's 4 methods with dispersion agree on the sign, and span 0.58 eV, or 35% of r²SCAN+rVV10's value."}], "notes": ["The path was built on another form of the surface, to which the potential relaxed it. In DFT that lies 0.28 eV below the prepared one, whose place it takes as the reference.", "Where two minima follow each other on the path, the saddle between them wasn't located. They can differ in conformation or in bonding.", "HSE06-D3(BJ)'s values are less sure, since the program warned of the surface before the step, the path's start, the saddle, the path's end, the surface after the step, the settled product and the products together on the surface (dispersion reference change).", "optB88-vdW's values are less sure, since the program warned of the products together on the surface (changed spin).", "rev-vdW-DF2's values are less sure, since the program warned of the path's start (saddle point)."], "states": [{"state": "the path's start", "is": "a minimum", "energy_eV": 0.06, "lengths_Å": {"H125–C115": 4.28, "Ru104–H124": 4.49, "H124–H125": 0.74, "Ru104–C114": 2.18, "Ru104–C115": 2.19, "Ru104–C116": 2.2, "Ru104–C117": 2.2, "Ru104–C118": 2.19}, "bonded_neighbours_Å": {"Ru104": "10 C at 2.17 to 2.20", "C114": "H119 1.08, C115 1.43, C118 1.43, Ru104 2.18", "C115": "H120 1.08, C116 1.42, C114 1.43, Ru104 2.19", "C116": "H121 1.08, C115 1.42, C117 1.43, Ru104 2.20", "C117": "H122 1.08, C118 1.43, C116 1.43, Ru104 2.20", "C118": "H123 1.08, C117 1.43, C114 1.43, Ru104 2.19", "H124": "H125 0.74", "H125": "H124 0.74"}, "bader_charges_e": {"Ru104": 0.7, "C114": -0.11, "C115": -0.09, "C116": -0.1, "C117": -0.11, "C118": -0.11, "H124": -0.01, "H125": 0.01, "sum over the atoms from the gas": 0.0}, "moments_muB": {"cell": 0.0, "Mo44": 0.68}, "gap_eV": {"r²SCAN+rVV10": 0.1, "HSE06-D3(BJ)": 0.68}, "dipole_e_Å": 0.91}, {"state": "the saddle", "is": "a saddle", "lengths_Å": {"H125–C115": 2.76, "Ru104–H124": 1.89, "H124–H125": 0.82, "Ru104–C114": 2.23, "Ru104–C115": 2.22, "Ru104–C116": 2.18, "Ru104–C117": 2.15, "Ru104–C118": 2.19}, "angles_deg": {"H124–H125–C115": 99, "Ru104–C115–H125": 44, "H125–H124–Ru104": 81, "C114–Ru104–H124": 77, "C115–Ru104–H124": 93, "C116–Ru104–H124": 131, "C117–Ru104–H124": 137, "C118–Ru104–H124": 99}, "imaginary_wavenumber_per_cm": 307, "bonded_neighbours_Å": {"Ru104": "H124 1.89, H125 1.93, 10 C at 2.15 to 2.38", "C114": "H119 1.08, C118 1.42, C115 1.44, Ru104 2.23", "C115": "H120 1.08, C116 1.41, C114 1.44, Ru104 2.22", "C116": "H121 1.08, C115 1.41, C117 1.43, Ru104 2.18", "C117": "H122 1.08, C116 1.43, C118 1.43, Ru104 2.15", "C118": "H123 1.08, C114 1.42, C117 1.43, Ru104 2.19", "H124": "H125 0.82, Ru104 1.89", "H125": "H124 0.82, Ru104 1.93"}, "bader_charges_e": {"Ru104": 0.78, "C114": -0.07, "C115": -0.06, "C116": -0.03, "C117": -0.1, "C118": -0.09, "H124": -0.03, "H125": 0.05}, "moments_muB": {"cell": 2.0, "Mo44": 0.66, "Mo16": -0.42, "Mo56": 0.38, "Ru104": 0.38}, "gap_eV": {"r²SCAN+rVV10": 0.18, "HSE06-D3(BJ)": 0.45}, "dipole_e_Å": 1.74, "other_bonds_since_the_reactants": "O25–Mo40 parted"}, {"state": "intermediate 1", "is": "a minimum", "energy_eV": 0.53, "lengths_Å": {"H125–C115": 2.5, "Ru104–H124": 1.58, "H124–H125": 1.74, "Ru104–C114": 2.18, "Ru104–C115": 2.22, "Ru104–C116": 2.31, "Ru104–C117": 2.29, "Ru104–C118": 2.2}, "other_bonds_since_the_reactants": "Ru104–H125 formed, and O25–Mo40 parted"}, {"state": "the path's end", "is": "a minimum", "energy_eV": 0.84, "lengths_Å": {"H125–C115": 1.29, "Ru104–H124": 1.59, "H124–H125": 2.16, "Ru104–C114": 2.21, "Ru104–C115": 2.2, "Ru104–C116": 2.24, "Ru104–C117": 2.26, "Ru104–C118": 2.24}, "bonded_neighbours_Å": {"Ru104": "H124 1.59, H125 1.80, 10 C at 2.16 to 2.45", "C114": "H119 1.08, C118 1.40, C115 1.47, Ru104 2.21", "C115": "H120 1.09, H125 1.29, C116 1.47, C114 1.47, Ru104 2.20", "C116": "H121 1.08, C117 1.40, C115 1.47, Ru104 2.24", "C117": "H122 1.08, C116 1.40, C118 1.44, Ru104 2.26", "C118": "H123 1.08, C114 1.40, C117 1.44, Ru104 2.24", "H124": "Ru104 1.59", "H125": "C115 1.29, Ru104 1.80"}, "bader_charges_e": {"Ru104": 0.78, "C114": -0.06, "C115": -0.07, "C116": -0.03, "C117": -0.07, "C118": -0.07, "H124": -0.06, "H125": 0.07}, "moments_muB": {"cell": 0.0, "Mo44": -0.53, "Mo56": 0.39, "Mo20": 0.23, "Mo16": -0.23}, "gap_eV": {"r²SCAN+rVV10": 0.18, "HSE06-D3(BJ)": 0.6}, "dipole_e_Å": 1.97, "other_bonds_since_the_reactants": "Ru104–H125 formed, and O25–Mo40 parted"}, {"state": "the surface after the step", "is": "a minimum", "lengths_Å": {"Ru104–H124": 1.58}, "bonded_neighbours_Å": {"Ru104": "H124 1.58, O51 1.86, C105 2.13, C109 2.15, C106 2.16, C107 2.18, C108 2.31", "H124": "Ru104 1.58"}, "bader_charges_e": {"Ru104": 0.91, "H124": -0.04}, "moments_muB": {"cell": 0.0, "Mo16": 0.68, "Mo44": -0.65, "Mo28": 0.44, "Mo56": -0.24}, "gap_eV": {"r²SCAN+rVV10": 0.13, "HSE06-D3(BJ)": 0.48}, "band_edges_from_the_vacuum_eV": {"r²SCAN+rVV10": {"highest_filled": -4.91, "lowest_empty": -4.78}, "HSE06-D3(BJ)": {"highest_filled": -4.97, "lowest_empty": -4.49}}, "dipole_e_Å": 1.1, "other_bonds_since_the_reactants": "O51–Ru104 formed, and O25–Mo40 parted"}, {"state": "the leaving gas", "is": "a molecule of C₅H₆", "lengths_Å": {"H125–C115": 1.1}, "bonded_neighbours_Å": {"C114": "H119 1.08, C118 1.35, C115 1.50", "C115": "H120 1.10, H125 1.10, C114 1.50, C116 1.50", "C116": "H121 1.08, C117 1.35, C115 1.50", "C117": "H122 1.08, C116 1.35, C118 1.46", "C118": "H123 1.08, C114 1.35, C117 1.46", "H125": "C115 1.10"}, "bader_charges_e": {"C114": -0.05, "C115": 0.02, "C116": -0.05, "C117": -0.04, "C118": -0.04, "H125": 0.03}, "homo_lumo_gap_eV": {"r²SCAN+rVV10": 4.15, "HSE06-D3(BJ)": 5.0}}, {"state": "the settled product", "bonded_neighbours_Å": {"Ru104": "H124 1.58, O25 2.05, O51 2.12, C107 2.16, C106 2.17, C108 2.20, C105 2.22, C109 2.28", "H124": "Ru104 1.58"}, "bader_charges_e": {"Ru104": 0.92, "H124": -0.06}, "moments_muB": {"cell": 0.0, "Mo16": -0.84, "Mo28": 0.73, "Mo44": 0.68, "Ru104": -0.61}, "gap_eV": {"r²SCAN+rVV10": 0.86, "HSE06-D3(BJ)": 1.88}, "dipole_e_Å": 0.86}, {"state": "the products together on the surface", "bonded_neighbours_Å": {"Ru104": "H124 1.61, 9 C at 2.18 to 2.29", "C114": "H119 1.08, C118 1.42, C115 1.52, Ru104 2.21", "C115": "H125 1.09, H120 1.10, C116 1.51, C114 1.52", "C116": "H121 1.08, C117 1.41, C115 1.51, Ru104 2.21", "C117": "H122 1.08, C116 1.41, C118 1.43, Ru104 2.19", "C118": "H123 1.08, C114 1.42, C117 1.43, Ru104 2.19", "H124": "Ru104 1.61", "H125": "C115 1.09"}, "bader_charges_e": {"Ru104": 0.76, "C114": -0.08, "C115": 0.07, "C116": -0.09, "C117": -0.1, "C118": -0.09, "H124": -0.08, "H125": 0.05}, "moments_muB": {"cell": 0.0, "Mo16": -1.49, "Mo44": 0.68, "Ru104": 0.61}, "gap_eV": {"r²SCAN+rVV10": 0.23, "HSE06-D3(BJ)": 1.1}, "dipole_e_Å": 1.5}], "vibrations_at_its_top": {"method": "r²SCAN+rVV10, harmonic, with imaginary wavenumbers written as negative", "moving_atoms": "C6H7Ru", "zero_point_energy_less_the_reactants_eV": 0.12, "wavenumbers_per_cm": [3269, 3267, 3255, 3247, 3223, 3204, 1457, 1425, 1382, 1376, 1279, 1260, 1131, 1107, 1082, 1073, 1049, 1036, 1009, 948, 943, 904, 855, 846, 834, 831, 692, 630, 587, 583, 565, 481, 404, 360, 312, 250, 145, 143, 94, 71, 60, -318]}, "positions_Å": {"the saddle": "Ru104 1.61 7.15 18.26; C114 2.60 5.16 18.13; C115 2.28 5.61 16.81; C116 0.88 5.77 16.73; C117 0.33 5.44 18.01; C118 1.40 5.05 18.88; H119 3.60 4.97 18.49; H120 2.99 5.78 16.01; H121 0.33 6.11 15.87; H122 -0.72 5.48 18.29; H123 1.31 4.72 19.90; H124 3.36 7.48 18.89; H125 3.44 7.75 18.12", "the surface after the step": "O51 1.84 7.43 14.84; Ru104 1.71 7.84 16.65; C105 1.83 9.16 18.31; C106 1.94 7.83 18.80; C107 0.74 7.14 18.47; C108 -0.20 8.10 17.92; C109 0.55 9.31 17.69; H124 3.26 7.76 16.93"}, "notes_on_the_results": {"doubts": ["Its rate has the by-product leave before the product takes its settled form. If the two go together, the reaction may last more readily than its rate says, by up to 7.7 decades in r²SCAN+rVV10 at 250 °C.", "Another proposed path, which might be lower, came to nothing in DFT. The path has a hump, at which no saddle was found.", "One of the potential's lowest adsorbed complexes reacted as DFT relaxed it, by this step or another, so there may be a way with no barrier.", "The total spin changes between the path's start and the saddle. The crossing between the spin states wasn't calculated, and may lie higher or slow the step.", "The total spin changes between the saddle and intermediate 1. The crossing between the spin states wasn't calculated, and may lie higher or slow the step.", "The single point of the surface after the step has a force of 0.25 eV/Å, where the run that made its structure had 0.02.", "The program warned of the electronic state or energy of the surface after the step (changed order).", "The single point of the settled product has a force of 0.14 eV/Å, where the run that made its structure had 0.01.", "The program warned of the electronic state or energy of the settled product (changed order)."]}}], "rates": {"about": "Rates are by transition-state theory, from each named method's energies on r²SCAN+rVV10's structures, with a value for each temperature. The spread is the range of the methods' logarithms. rev-vdW-DF2 and optB88-vdW are close kin, so their agreement shows little. Gases are ideal, with their translation, rigid rotation, symmetry number and spin. Calculated vibrations are r²SCAN+rVV10's harmonic ones, of the whole molecule and of the surface's light atoms that it engages. A small imaginary one counts as real, and any under 50 cm⁻¹ is raised to that. Every site is taken to cover 0.2 nm², to match the calculated one, to ignore its neighbours and to trap each molecule that strikes it while it's empty. Desorption follows from that by detailed balance. “At once” marks a constant over kT/h, about 10¹³ s⁻¹, where this theory fails and no spread is given. A reaction's rate is how fast an unreacted site is converted for good, if that were its only reaction. A product can fall back until its by-product leaves, or until a further step uses it up, which is assumed to take a second. Only the time that a site spends unreacted is counted, so a rate can exceed that step's. The rate includes the wait for a molecule, so it can't exceed the collisions, and methods that all reach that limit may still differ on the barrier. Tunnelling, other conformers and a weakly bound molecule's free gliding are left out, so the spread isn't the whole error. These are single steps on an ideal face, and not rates of growth.", "celsius": [150, 250, 350, 450], "log10_collisions_with_a_site_per_second": [5.3, 5.2, 5.2, 5.1], "reactions": [{"equation": "Ru(C₅H₅)(C₅H₄)* + H₂ → RuH(C₅H₄)* + CpH", "note": "By r²SCAN+rVV10 at 150 °C its product mostly falls back, so its rate rests on the assumed further step, and would be higher if that is quicker.", "vibrations": "calculated", "log10_reverse_rate_constant_per_second": {"rev-vdW-DF2": ["at once", "at once", "at once", "at once"], "optB88-vdW": ["at once", "at once", "at once", "at once"], "HSE06-D3(BJ)": [9.6, 11.0, 11.4]}, "desorption_of_its_by_product": {"log10_prefactor_per_second_at_250_C": 18.1, "arrhenius_activation_energy_eV_at_250_C": {"r²SCAN+rVV10": 1.54, "rev-vdW-DF2": 1.06, "optB88-vdW": 1.14, "HSE06-D3(BJ)": 1.64}, "log10_rate_constant_per_second": {"r²SCAN+rVV10": [-0.2, 5.7, 7.4], "rev-vdW-DF2": [5.5, 8.0, 9.6, 10.7], "optB88-vdW": [4.5, 7.2, 8.9, 10.1], "HSE06-D3(BJ)": [-1.4, 2.4, 4.9, 6.7]}}, "log10_rate_of_first_reaching_its_product_per_site_per_second": {"rev-vdW-DF2": [-9.5, -7.1, -5.5], "optB88-vdW": [-8.6, -6.4, -4.9, -3.8], "HSE06-D3(BJ)": [-10.7, -8.0, -6.2, -4.9]}, "log10_rate_per_site_per_second": {"r²SCAN+rVV10": [-18.2, -13.6, -10.2, -7.8], "rev-vdW-DF2": [-16.9, -12.2, -9.1, -6.8], "optB88-vdW": [-17.0, -12.3, -9.1, -6.9], "HSE06-D3(BJ)": [-20.3, -16.1, -12.3, -9.6], "spread": [3.4, 3.9, 3.2, 2.8]}}]}, "notes_on_the_results": {"doubts": ["No bound state of the whole molecule was found.", "D3's coefficients for Mo switch near these structures, by a step of about 0.17 eV for each such atom, so HSE06-D3(BJ)'s values are less sure."]}, "run_times": ["r²SCAN+rVV10 relaxation, with the learned potential PET-MAD choosing the steps, 10 runs (114 to 125 atoms): 493 to 2,682 s each on 16 vCPUs (AMD EPYC, Intel Xeon).", "r²SCAN+rVV10 single point, with a search for lower electronic states, 15 runs (114 to 125 atoms): 344 to 1,512 s each on 16 vCPUs (Intel Xeon).", "r²SCAN+rVV10 relaxation of a molecule in the DFT code, with the learned potential PET-MAD choosing the steps, 3 runs (2 to 11 atoms): 13 to 31 s each on 8 vCPUs (AMD EPYC, Intel Xeon).", "r²SCAN+rVV10 single point of a molecule in the DFT code, with a search for lower electronic states, 3 runs (2 to 11 atoms): 18 to 152 s each on 8 vCPUs (AMD EPYC, Intel Xeon).", "search for the step's paths with the learned potential PET-MAD and D3(BJ) (125 atoms): 4,271 s on 16 vCPUs (AMD EPYC).", "first guesses at the step's saddles with the learned potential PET-MAD and D3(BJ) (125 atoms): 433 s on 16 vCPUs (AMD EPYC).", "searches for saddles and their ends with a learned potential, and not DFT, 3 runs (125 atoms): 5 to 272 s each on one shared H100.", "turning groups about their bonds, with no energies: 4 s on 4 vCPUs (Intel Xeon).", "checks of the proposed structures with the learned potential PET-MAD and D3(BJ) (125 atoms): 613 s on 8 vCPUs (Intel Xeon).", "r²SCAN+rVV10 search for saddles and their ends in the DFT code, with the learned potential PET-MAD choosing the steps, 2 runs (125 atoms): 13,403 to 16,000 s each on 32 vCPUs (AMD EPYC, Intel Xeon).", "r²SCAN+rVV10 search for saddles and their ends in the DFT code, with the learned potential PET-MAD choosing the steps, 2 runs (125 atoms): 16,379 to 18,696 s each on 16 vCPUs (Intel Xeon).", "anneals by molecular dynamics, and relaxations with a learned potential, and not DFT, 2 runs (114 atoms): 47 to 71 s each on one shared H100.", "rev-vdW-DF2 single point of a molecule in the DFT code, with a search for lower electronic states, 3 runs (2 to 11 atoms): 10 to 38 s each on 8 vCPUs (AMD EPYC, Intel Xeon).", "optB88-vdW single point of a molecule in the DFT code, with a search for lower electronic states, 3 runs (2 to 11 atoms): 10 to 37 s each on 8 vCPUs (AMD EPYC, Intel Xeon).", "HSE06-D3(BJ) single point of a molecule in the DFT code, with a search for lower electronic states, 3 runs (2 to 11 atoms): 9 to 44 s each on 8 vCPUs (AMD EPYC, Intel Xeon).", "rev-vdW-DF2 single point, with a search for lower electronic states, 5 runs (114 to 125 atoms): 151 to 408 s each on 16 vCPUs (AMD EPYC, Intel Xeon).", "optB88-vdW single point, with a search for lower electronic states, 5 runs (114 to 125 atoms): 100 to 395 s each on 16 vCPUs (AMD EPYC, Intel Xeon).", "HSE06-D3(BJ) single point, with a search for lower electronic states, 5 runs (114 to 125 atoms): 646 to 1,601 s each on 16 vCPUs (AMD EPYC, Intel Xeon).", "rev-vdW-DF2 single points on 4 structures in the DFT code, with a search for lower electronic states (125 atoms): 2,280 s on 16 vCPUs (Intel Xeon).", "optB88-vdW single points on 4 structures in the DFT code, with a search for lower electronic states (125 atoms): 2,809 s on 16 vCPUs (Intel Xeon).", "HSE06-D3(BJ) single points on 4 structures in the DFT code, with a search for lower electronic states (125 atoms): 2,034 s on 16 vCPUs (AMD EPYC).", "search for the lowest product with the learned potential PET-MAD and D3(BJ) (125 atoms): 378 s on 16 vCPUs (Intel Xeon).", "r²SCAN+rVV10 search near a path's top in the DFT code, with the learned potential PET-MAD choosing the steps (125 atoms): 5,713 s on 16 vCPUs (Intel Xeon).", "r²SCAN+rVV10 force constants by finite differences in the DFT code, 6 runs (114 to 125 atoms): 950 to 3,693 s each on 16 vCPUs (AMD EPYC, Intel Xeon).", "r²SCAN+rVV10 force constants by finite differences in the DFT code, 2 runs (2 to 11 atoms): 25 to 322 s each on 8 vCPUs (AMD EPYC, Intel Xeon)."]}